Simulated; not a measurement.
{"formula": "Zr2SnP", "space_group": "R3m", "property": "optical response and colour of a metal", "method": {"name": "r²SCAN", "program": "dft", "known_error": "In our tests on 21 metals, its reflectance near 633 nm missed the measured one by 4 percentage points in the median, but by 19 to 28 in copper, TiN and AuAl₂, and in an earlier test by 38 in VN."}, "notes": ["The spectrum is that of independent particles, without local fields or spin–orbit coupling. The free electrons' damping isn't calculated, but taken as 0.1 eV. The transitions between bands are smeared by 0.1 eV, and their lifetimes, which would smooth peaks and dips, are left out.", "A reflectance is a flat surface's at normal incidence, and the colour is that of its mirror reflection in daylight. They and ε are means over polarisations. The film is free-standing and has that mean ε, and the sunlight is AM1.5G. The sphere is far smaller than the wavelength, and a value for a range is a mean over photon energy.", "The lowest plasmon is taken as the first energy at which ε₁ rises through zero with an ε₂ under 2, or under 5 if that zero is sharp. The strongest peak of energy loss can lie far higher. Over 8 eV ε₁ often grazes zero, so the plasmon can be many eV wide, and another zero could have counted. Its energy hasn't been tested against measurement."], "values": {"unscreened_plasma_energy_of_free_electrons_eV": 4.22, "least_unscreened_plasma_energy_over_polarisations_eV": 3.5, "polarisation_of_plasmon_and_onset": "across c", "lowest_plasmon_eV": 17.36, "interband_onset_eV": null, "reflectance_percent": {"450 nm": 49, "550 nm": 50, "633 nm": 48, "650 nm": 48}, "permittivity_at_633_nm": {"ε1": 6.2, "ε2": 19}, "interband_ε2": {"0.5 eV": 37, "0.75 eV": 32, "1 eV": 24, "1.25 eV": 19, "1.5 eV": 19, "2 eV": 19, "3 eV": 14, "5 eV": 9.9}, "colour_CIELAB": {"L*": 76, "a*": -2, "b*": 1, "C*": 2}, "sunlight_absorbed_by_an_opaque_piece_percent": 47, "daylight_through_a_10_nm_film_percent": 23, "width_of_hyperbolic_range_eV": 0.0, "absorption_of_a_small_sphere_in_water_um2_per_um3": {"400 to 700 nm": 14, "700 to 1350 nm": 6.5}, "mean_interband_ε2_from_800_to_2500_nm": 25}, "structure": {"cell": {"a": 3.626, "c": 22.366}, "sites": [["Zr", "3a", 0, 0, 0], ["Zr", "3a", 0, 0, 0.2013], ["Sn", "3a", 0, 0, 0.4326], ["P", "3a", 0, 0, 0.6009]], "relaxed_in": "r²SCAN", "starting_structure": "a calculated one from the Alexandria database"}, "ground_state": {"method": "r²SCAN", "program": "dft", "energy_above_hull_meV_per_atom": 66, "magnetic_order": "none"}, "notes_on_the_results": {"notes": ["The free electrons' plasma energy is 4.22 eV (4.5 across c and 3.5 along c). The plasmon is given for light polarised across c, where the crystal conducts best. That polarisation's ε₁ first rises through zero at 1.21 eV, but with an ε₂ of 20 that is too damped to count as a plasmon. The lowest zero that is sharp, or has little loss, is the plasmon at 17.36 eV.", "Up to 8 eV, the mean ε₂ of the transitions between bands has a local peak of 12 at 5.3 eV. For light polarised across c, the ε₂ of the transitions between bands is already over 1 at 0.3 eV, the lowest energy that is looked at, so no onset is given. A clear window, in which it stays under 1 just above the plasmon, is looked for only where the plasmon lies under 5 eV.", "At 633 nm, depending on the polarisation, it reflects 50% across c and 44% along c, a contrast of 7 points by the unrounded values.", "The absorption of a small sphere of it in water has no strong, clear peak between 0.5 and 5 eV, but rises to 50 μm² per μm³ by 5 eV. The sphere's plasmon needs ε₁ near −3.5 and a small ε₂.", "From 3.73 eV to 5.23 eV, ε₁ is negative for one polarisation and positive for another, and that is the widest of several such stretches. But to count as hyperbolic it has to be larger in size than ε₂ in both, and no such range is 0.05 eV wide. Within that stretch it comes nearest at 4.89 eV, where ε is −1.7 + 8.5i across c and 2.4 + 11i along c."]}, "run_times": {"this_property": ["r²SCAN single point with independent-particle optics (4 atoms, 722 k-points, 361-point k-mesh for the optics, 57 bands, k·p interpolation between the k-points): 37 s on 4 vCPUs (AMD EPYC)."]}}